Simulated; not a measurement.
{"formula": "K2NaAlF6", "space_group": "Fm-3m", "property": "Seebeck coefficient against doping and temperature", "of": {"carriers": "electrons"}, "method": {"name": "Boltzmann equation at a constant relaxation time, on HSE06's bands with spin–orbit coupling, as our own script fitted them to its levels and r²SCAN's", "program": "The DFT code and BoltzTraP2 26.3.1", "known_error": "In our only tests with gaps over 1 eV in r²SCAN, on three oxides and TiCoSb, whose gaps reach 2.2 eV, it fell short of all 14 measured coefficients, typically by a third."}, "notes": ["BoltzTraP2 interpolated the bands from 37 k-points that symmetry leaves distinct, and misses further points near the edges by about 1 meV.", "Each mass is that of one parabolic band with as many electrons and the same conductivity or Seebeck coefficient.", "While one sign of carrier conducts, the coefficient depends on how the relaxation time changes with energy, and not on its length. The second set of values has scattering in proportion to the density of states, which in doped crystals missed measurements by more, nearly always falling short, and sometimes had the wrong sign.", "The highest power factor is sought among the dopings of 10¹⁷ to 10²¹ per cm³ that give the coefficient the carriers' own sign, and leave the Fermi level within 0.5 eV of the gap.", "Doping only moves the Fermi level in the static crystal's bands, which is crude at 10²¹ per cm³. Phonon drag and polarons are left out, and whether the crystal can be so doped or so heated isn't calculated.", "The remaining notes are on the crystal's structure and ground state.", "The gap of a halide in r²SCAN is typically 25 to 35% too narrow, by our tests."], "caution": "Some of these results are doubtful; see the notes after them.", "structure": {"cell": {"a": 8.084}, "sites": [["K", "8c", 0.25, 0.25, 0.25], ["Na", "4a", 0, 0, 0], ["Al", "4b", 0.5, 0.5, 0.5], ["F", "24e", 0.2758, 0, 0]], "relaxed_in": "r²SCAN", "starting_structure": "a measured one from the Crystallography Open Database"}, "values": {"net_doping_per_cm3": [1e+18, 1e+19, 1e+20, 1e+21], "seebeck_coefficient_microvolt_per_K": {"300 K": [-413, -221, -72, null], "600 K": [-502, -306, -130, null], "900 K": [-555, -358, -173, null]}, "seebeck_coefficient_with_scattering_by_density_of_states_microvolt_per_K": {"300 K": [-365, -179, -49, null], "600 K": [-456, -261, -95, null], "900 K": [-508, -312, -133, null]}, "conductivity_over_relaxation_time_1e18_per_ohm_m_s": {"300 K": [0.052, 0.52, 5.1, null], "600 K": [0.052, 0.52, 5.1, null], "900 K": [0.051, 0.51, 5.0, null]}, "fermi_level_above_the_conduction_band_bottom_eV": {"300 K": [-0.06, 0.01, 0.14, null], "600 K": [-0.17, -0.05, 0.13, null], "900 K": [-0.31, -0.12, 0.1, null]}, "conductivity_mass_in_electron_masses": {"300 K": [0.54, 0.54, 0.55, null], "600 K": [0.55, 0.55, 0.56, null], "900 K": [0.55, 0.56, 0.56, null]}, "seebeck_mass_in_electron_masses": {"300 K": [0.53, 0.53, 0.54, null], "600 K": [0.54, 0.54, 0.54, null], "900 K": [0.54, 0.54, 0.54, null]}, "highest_power_factor_over_relaxation_time_1e10_W_per_m_K2_s": {"300 K": 3.1, "600 K": 8.6, "900 K": 16}, "doping_at_that_power_factor_per_cm3": {"300 K": 4e+19, "600 K": 1e+20, "900 K": 2e+20}, "seebeck_coefficient_at_that_power_factor_microvolt_per_K": {"300 K": -129, "600 K": -130, "900 K": -131}, "gap_of_these_bands_eV": 9.49}, "ground_state": {"method": "r²SCAN", "program": "dft", "energy_above_hull_meV_per_atom": 0, "magnetic_order": "none"}, "notes_on_the_results": {"notes": ["The bands are r²SCAN's, corrected by a fit to HSE06's own levels at 38 k-points. Near the edges the fit misses a point that is left out of it by about 1 meV, on average.", "The bands have a gap of 9.49 eV, against a gap of 8.18 eV in r²SCAN with spin–orbit coupling.", "Within 0.3 eV of their bottom, the conduction bands have minima at Γ (one valley).", "A null Seebeck coefficient at one doping is where the Fermi level would lie over 0.5 eV beyond the gap, which wasn't calculated."]}, "run_times": {"this_property": ["r²SCAN+SOC single point with band energies, 3 runs (10 atoms, 4×4×4 k-mesh): from 7 s (bands at 8 k-points) to 14 s (bands at 7 k-points) on 4 vCPUs (AMD EPYC), summing to 32 s.", "r²SCAN+SOC single point with band energies (10 atoms, 4×4×4 k-mesh, bands at 38 k-points): 6 s on 16 vCPUs (AMD EPYC).", "Gaussian-process model of a hybrid's correction to the bands, 3 runs: 1 s each on 4 vCPUs, summing to 3 s.", "HSE06+SOC single point with band energies, 2 runs (10 atoms, 4×4×4 k-mesh, light settings): 34 s (bands at 12 k-points) and 55 s (bands at 18 k-points) on 16 vCPUs (AMD EPYC).", "BoltzTraP2, band interpolation and Boltzmann transport (10 atoms, 10 bands, 37 irreducible k-points): 8 s on 4 vCPUs (Intel Xeon).", "BoltzTraP2, band interpolation and search for valleys (10 atoms, 10 bands, 37 irreducible k-points): 3 s on 4 vCPUs (Intel Xeon).", "Together these used 28 vCPU-minutes."]}}